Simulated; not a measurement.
{"material": "amorphous Ag₅Se₉₅", "nominal_atomic_percent": {"Ag": 5.0, "Se": 95.0}, "how_its_cells_were_made": "The learned potential PET-MAD-S 1.6 cooled 6 melts of about 99 atoms (starting temperature 700 K) at 5.1 to 5.6 K/ps, under 1 GPa and with its pressure corrected to DFT's, to 45% of their starting temperature, and then to 300 K in a few ps. VASP, in r²SCAN+rVV10 without spin, then relaxed each glass's atoms and volume at 0 K. The melts were cooled under a load, which was chosen to bring six trial glasses near their measured densities. So fast a quench leaves more disorder than a real glass has, and the composition may really crystallise or unmix.", "cell": "Number 2 of 6. One cell's values scatter about the glass's.", "atoms_in_the_cell": {"Ag": 6, "Se": 95}, "structure": {"method": "A learned potential's quench, last relaxed in r²SCAN+rVV10 by our DFT code.", "cubic_cell_side_angstrom": 14.302, "positions_angstrom": {"Ag": [[10.28, 0.61, 11.87], [6.45, 12.46, 12.0], [0.27, 0.35, 4.54], [12.14, 8.32, 7.98], [0.01, 2.62, 6.18], [10.7, 7.09, 2.3]], "Se": [[10.57, 7.2, 11.02], [14.06, 5.88, 9.85], [3.96, 7.49, 1.56], [14.13, 13.49, 10.81], [3.24, 13.83, 9.94], [9.69, 4.65, 13.88], [3.53, 6.22, 4.66], [9.96, 2.1, 1.56], [1.73, 1.71, 1.58], [3.39, 9.99, 11.47], [9.39, 9.95, 0.25], [4.1, 12.34, 12.94], [3.03, 4.68, 13.8], [5.82, 2.98, 0.51], [5.63, 9.12, 5.97], [3.63, 1.2, 11.51], [13.36, 5.12, 5.11], [6.74, 3.52, 4.32], [5.3, 12.79, 9.36], [2.61, 13.02, 6.85], [12.28, 8.24, 12.18], [4.57, 11.14, 0.63], [0.68, 10.76, 8.83], [0.84, 5.53, 13.77], [1.8, 8.76, 8.36], [0.16, 0.37, 12.82], [2.36, 2.01, 5.16], [9.13, 9.13, 2.43], [10.45, 3.6, 11.91], [12.88, 0.81, 9.64], [8.86, 4.46, 10.24], [12.77, 3.83, 1.56], [2.61, 7.89, 10.4], [11.83, 6.05, 9.17], [11.15, 6.45, 4.8], [7.33, 1.52, 9.55], [1.71, 7.72, 4.45], [11.54, 8.6, 5.52], [7.46, 2.4, 13.23], [8.95, 12.51, 11.71], [4.58, 1.0, 0.47], [13.4, 10.61, 4.05], [10.64, 0.37, 3.1], [6.09, 12.7, 5.29], [0.16, 8.78, 0.98], [6.42, 9.18, 12.52], [6.25, 8.05, 2.02], [0.14, 3.81, 10.85], [0.45, 12.4, 3.08], [7.23, 5.95, 1.47], [7.88, 10.87, 8.25], [2.52, 4.83, 7.91], [3.93, 6.44, 6.95], [8.53, 8.23, 13.23], [8.73, 0.7, 14.29], [5.95, 10.59, 4.16], [4.7, 2.97, 10.25], [12.28, 0.51, 13.62], [9.61, 0.78, 9.32], [2.66, 11.58, 3.53], [11.75, 1.89, 6.24], [11.01, 3.1, 4.43], [7.09, 5.26, 11.78], [6.38, 12.36, 1.46], [11.58, 5.86, 0.24], [8.26, 6.89, 7.51], [1.11, 10.51, 12.02], [0.2, 5.42, 1.74], [2.64, 3.23, 3.21], [0.39, 2.22, 9.07], [0.28, 6.81, 6.09], [12.24, 10.52, 11.58], [10.67, 2.68, 8.34], [4.18, 6.72, 13.63], [12.27, 12.64, 0.44], [10.29, 12.78, 1.67], [5.24, 14.18, 2.43], [13.84, 1.58, 2.37], [5.51, 6.34, 10.45], [0.43, 13.81, 6.97], [7.05, 4.87, 7.82], [9.19, 10.71, 10.2], [1.15, 10.73, 0.04], [6.25, 0.17, 8.0], [8.0, 13.72, 4.41], [7.97, 3.32, 6.28], [12.59, 9.71, 2.02], [12.62, 10.57, 9.22], [2.44, 10.93, 5.77], [9.46, 11.0, 6.48], [6.52, 8.52, 10.3], [3.8, 2.86, 8.08], [9.77, 13.23, 5.98], [7.47, 7.67, 5.46], [8.31, 4.99, 3.25]]}}, "density": {"method": "The volume that VASP's r²SCAN+rVV10 gave after the learned potential's quench.", "known_error": "It was about 4% under the measured density in 32 chalcogenide glasses and films.", "g_per_cm3": 4.63}, "thermal_conductivity": {"method": "Calculated by the harmonic theory of Allen and Feldman, in r²SCAN+rVV10 without spin, by our plane-wave PAW DFT code. That relaxed the cell's atoms again at its volume, to 0.003 eV/Å, and found its force constants by perturbation theory, at 420 eV and Γ. They were interpolated to 4×4×4 wavevectors. The long-ranged forces of the Born charges are left out in this cell, where the filled and empty levels at that k-point, which may be a defect's, lie within 0.5 eV, and the levels there are smeared by 0.05 eV. A mode's diffusivity sums its couplings to the others by the heat flux, and we gave that sum's delta function a Gaussian's standard deviation of 0.33 meV, which is four spacings of the lower half of the modes. The modes have Bose–Einstein statistics, and the structure is frozen at every temperature. Anharmonicity, the long free paths of sound waves, any electrons' heat and a film's interfaces are left out.", "known_error": "It usually reads low, and it failed its check on changes. For about 35 chalcogenide glasses and films at room temperature, it gave a median of about 0.75 of the measured value, and 0.6 to 1.15 for eight in ten. Most bulk selenides read about 0.7, as did Ge₂Sb₂Te₅, the best-measured film, while one laboratory's films and two Te-rich glasses mostly read high. It followed the changes among bulk Ge–Ga–Se glasses, but among like tellurides it did worse than assuming none. Other temperatures are unchecked, and many such glasses soften or crystallise below 600 K.", "at_300_k_w_per_m_k": 0.144, "along_x_y_and_z_at_300_k_w_per_m_k": [0.141, 0.14, 0.152], "by_temperature_w_per_m_k": {"100 K": 0.134, "150 K": 0.14, "200 K": 0.143, "250 K": 0.144, "300 K": 0.144, "400 K": 0.145, "500 K": 0.145, "600 K": 0.146}}, "run_times": ["r²SCAN+rVV10 relaxation, perturbation theory and Allen–Feldman sums in our DFT code (101 atoms): 3,581 s on 16 vCPUs (AMD EPYC)."]}